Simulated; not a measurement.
{"formula": "LaSe2", "space_group": "P2_1/c", "property": "lattice thermal conductivity", "of": {"temperature_K": 600}, "method": {"name": "the phonons' Boltzmann equation with three-phonon, four-phonon and isotope scattering, and wave-like tunnelling between branches, on forces from r²SCAN+rVV10", "program": "The DFT code, phono3py 4.13 and FourPhonon 1.3, with our own scripts for the force constants", "known_error": "In our test of r²SCAN near 300 K on 44 crystals that are bonded in three dimensions, it lay typically 13% above single crystals' measured values and 50% above polycrystals', and one in ten was off by a factor of 2."}, "notes": ["The conductivity is a mean over directions, for the perfect lattice as it is at 0 K, whether or not that survives to this temperature.", "The force constants were fitted to the forces in 118 randomly displaced supercells, with Born charges found by perturbation theory with r²SCAN.", "The strongest bonds set the cubic forces' share, which says little of a loosely held atom.", "The carriers' medians are weighted by the heat that each mode carries, and that of the free path needn't be the product of the other two. These medians follow whichever modes still carry the heat, so more scattering can raise them.", "Branches are counted from the lowest at each wavevector.", "The phonons' mesh has 735 wavevectors, and a listed mode's share of the heat is that of all its equivalent wavevectors together. The modes nearest Γ also stand for the longer waves that the mesh misses, so their shares, and those of the lowest frequencies, depend on the mesh.", "Tunnelling between branches is in the conductivity, and is left out of the shares of the heat and of the medians.", "An element's sites are numbered in the order in which the structure lists them.", "Wavevectors q are in the reciprocal axes of the conventional cell."], "caution": "The crystal's structure or ground state is in some doubt; see the notes after the results.", "structure": {"cell": {"a": 8.585, "b": 4.262, "c": 8.516, "beta": 90.16}, "sites": [["La", "4e", 0.2236, 0.2211, 0.3727], ["Se", "4e", 0.1344, 0.7418, 0.1253], ["Se", "4e", 0.4978, 0.6762, 0.384]], "relaxed_in": "r²SCAN+rVV10", "starting_structure": "a calculated one from the Materials Project"}, "values": {"conductivity_W_per_m_K": 1.3, "conductivity_by_axis_W_per_m_K": {"a": 1.4, "b": 1.4, "c": 1.3}, "principal_conductivities_W_per_m_K": [1.2, 1.4, 1.4], "isotopically_pure_conductivity_W_per_m_K": 1.3, "conductivity_in_100_nm_grains_W_per_m_K": 1.1, "conductivity_by_axis_within_one_100_nm_grain_W_per_m_K": {"a": 1.1, "b": 1.2, "c": 1.1}, "frequency_below_which_heat_is_carried_in_100_nm_grains_cm-1": {"50%": 55, "90%": 128}, "percent_of_heat_by_the_lowest_three_branches_in_100_nm_grains": 54, "lattice_thermal_diffusivity_mm2_per_s": 0.85, "isochoric_heat_capacity_MJ_per_m3_K": 1.58, "heat_carriers": {"median_free_path_nm": 8.8, "median_speed_km_per_s": 2.0, "median_lifetime_ps": 4.0, "percent_of_heat_capacity_that_carries_half_the_heat": 1.6}, "frequency_below_which_heat_is_carried_cm-1": {"50%": 49, "90%": 122}, "percent_of_heat_by_frequency_cm-1": {"0 to 20": 12, "20 to 40": 28, "40 to 60": 21, "60 to 80": 14, "80 to 100": 9, "100 to 120": 6, "120 to 140": 6, "140 to 160": 3, "over 160": 2}, "percent_of_heat_by_branch": {"1": 22, "2": 16, "3": 22, "4": 5, "5": 3, "6": 3, "7 to 36": 28}, "modes_that_carry_the_most_heat": [{"branch": 3, "at": "q = (1/7, 0, 0)", "equivalent_wavevectors": 2, "frequency_cm-1": 25, "speed_km_per_s": 4.5, "lifetime_ps": 21, "percent_of_heat": 2.5}, {"branch": 3, "at": "q = (0, 1/15, 0)", "equivalent_wavevectors": 2, "frequency_cm-1": 22, "speed_km_per_s": 4.1, "lifetime_ps": 27, "percent_of_heat": 2.5}, {"branch": 3, "at": "q = (1/7, 1/15, 0)", "equivalent_wavevectors": 4, "frequency_cm-1": 33, "speed_km_per_s": 4.2, "lifetime_ps": 12, "percent_of_heat": 2.2}, {"branch": 3, "at": "q = (0, 0, 1/7)", "equivalent_wavevectors": 2, "frequency_cm-1": 23, "speed_km_per_s": 4.1, "lifetime_ps": 19, "percent_of_heat": 2.0}, {"branch": 1, "at": "q = (0, 1/15, 1/7)", "equivalent_wavevectors": 4, "frequency_cm-1": 16, "speed_km_per_s": 2.1, "lifetime_ps": 38, "percent_of_heat": 1.8}, {"branch": 1, "at": "q = (1/7, 0, 0)", "equivalent_wavevectors": 2, "frequency_cm-1": 12, "speed_km_per_s": 2.2, "lifetime_ps": 45, "percent_of_heat": 1.4}, {"branch": 3, "at": "q = (1/7, 0, 1/7)", "equivalent_wavevectors": 2, "frequency_cm-1": 34, "speed_km_per_s": 4.2, "lifetime_ps": 14, "percent_of_heat": 1.2}, {"branch": 1, "at": "q = (0, 0, 1/7)", "equivalent_wavevectors": 2, "frequency_cm-1": 13, "speed_km_per_s": 2.3, "lifetime_ps": 38, "percent_of_heat": 1.2}], "heat_capacity_weighted_anharmonic_linewidth_percent_of_frequency": 3.1, "cubic_forces_at_classical_thermal_displacements_percent_of_harmonic": 23, "four_phonon_percent_of_heat_carrying_phonons_scattering": 12, "tunnelling_percent_of_conductivity": 16}, "ground_state": {"method": "r²SCAN+rVV10", "program": "dft", "energy_above_hull_meV_per_atom": 0, "magnetic_order": "none"}, "notes_on_the_results": {"notes": ["The direction of the lowest principal value lies 26° from c.", "The conductivity would be 13% higher without four-phonon scattering, and unchanged in the relaxation-time approximation.", "Our own correction for the longest sound waves, which phono3py's mesh samples poorly, gives 9% of the conductivity.", "The grains' walls are taken to scatter every phonon. The conductivity in grains includes 0.22 W/(m K) of tunnelling, which was calculated again with the walls' scattering added to the modes' widths. The values by axis within one grain include tunnelling.", "Tunnelling isn't calculated again for the mean values without four-phonon scattering and with one isotope of each element, but is held at 0.22 W/(m K).", "By the fitted force constants, the lowest optical mode at Γ is 51 cm⁻¹, moving the atoms mostly along b, with 73% of its kinetic energy on Se (73% on Se2) and 27% on La; and the lowest mode of the waves that double the cell, at q = (1/2, 0, 0), is 41 cm⁻¹, moving the atoms mostly along c, with 55% of its kinetic energy on Se (44% on Se2 and 11% on Se1) and 45% on La. A mode can be low because its atoms are heavy, so these shares needn't show which atom is held most loosely.", "A separate calculation of its harmonic spectrum, by frozen waves, found no imaginary mode at its own wavevectors.", "The remaining notes are on the crystal's structure and ground state.", "In r²SCAN+rVV10, a gap as narrow as this crystal's is often half the real one, or less."]}, "run_times": {"this_property": ["Drawing of randomly displaced supercells: 2 s on 4 vCPUs (AMD EPYC).", "r²SCAN+rVV10 single point, 122 runs: from 13 s (48 atoms, 4 k-points) to 75 s (60 atoms, 18 k-points) on 16 vCPUs (AMD EPYC), summing to 49 min.", "r²SCAN DFPT permittivity and Born charges with their ground state (12 atoms, 72 k-points, 270-point k-mesh for the density and further k-points of its own for the field's response): 2.6 min on 16 vCPUs (AMD EPYC).", "phono3py and FourPhonon, phonon Boltzmann transport with three-phonon scattering and randomly sampled four-phonon processes, after a fit of force constants to given forces (12 atoms, 735 three-phonon q-points): 4.3 min on 16 vCPUs (AMD EPYC).", "Together these used 15 vCPU-hours."]}}